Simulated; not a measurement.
{"formula": "MnCr2TaO8", "space_group": "Cmmm", "property": "Bader charges", "method": {"name": "r²SCAN+U (U = 1.7 eV on Mn and 1 eV on Cr), with Bader's analysis of the density", "program": "our DFT code", "known_error": "In our tests on over 100 crystals, our DFT code's and VASP's mean charges of an element differed by 0.01 e in the median, and by about 0.3 e at most, in perchlorates, where our DFT code's match a calculation with all the electrons."}, "notes": ["Sites are numbered by element in the order of the structure's list, and are given only where an element's atoms differ by 0.05 e or more.", "A range is over the atoms of one site, which the magnetic order or its distortion makes unlike.", "A Bader charge is not an oxidation state: in a salt it's usually smaller, and in an alloy it also counts how the atoms share the space.", "Our own script averages the atoms' charges, and gives any maximum of the density on a bond between two like atoms of a non-metal or metalloid to those atoms.", "The values leave out spin–orbit coupling.", "The remaining notes are on the crystal's structure and ground state.", "In our tests on oxides, the gap in r²SCAN with a U missed measured ones by 0.5 eV on average, and was about as often too wide as too narrow.", "r²SCAN+U can choose the wrong magnetic order, or give one to a crystal that really has none."], "caution": "The crystal's structure or ground state is in some doubt; see the notes after the results.", "structure": {"cell": {"a": 6.382, "b": 6.441, "c": 5.921}, "sites": [["Mn", "2a", 0, 0, 0], ["Cr", "4l", 0, 0.5, 0.2427], ["Ta", "2d", 0, 0, 0.5], ["O", "4g", 0.3017, 0, 0], ["O", "4h", 0.3087, 0, 0.5], ["O", "8n", 0, 0.1955, 0.2431]], "relaxed_in": "r²SCAN+U (U = 1.7 eV on Mn and 1 eV on Cr)", "starting_structure": "a calculated one from the Alexandria database"}, "values": {"mean_charges_e": {"Mn": 2.03, "Cr": 2.02, "Ta": 3.06, "O": -1.14}, "charges_of_unlike_sites_e": {"O1": {"from": -1.08, "to": -1.01}, "O2": -1.2, "O3": -1.16}, "mean_basin_volumes_Å3": {"Mn": 6.8, "Cr": 7.2, "Ta": 8.8, "O": 11.5}}, "ground_state": {"method": "r²SCAN+U", "program": "our DFT code", "energy_above_hull_meV_per_atom": 32, "magnetic_order": "antiferromagnetic", "kind_of_order_is_decided_in_this_method": false}, "notes_on_the_results": {"notes": ["The remaining notes are on the crystal's structure and ground state.", "The magnetic order is undecided, since the lowest states are too close to rank with confidence.", "The gap depends on the order: in r²SCAN+U and on the same k-points, another state, with a net moment of 2.0 μB per formula unit, has no gap.", "In its magnetic order, a distortion strains the crystal by up to 0.2% and shifts atoms by up to 0.04 Å, which is averaged out in the structure that is given."]}, "run_times": {"this_property": ["Our DFT code, r²SCAN+U single point with Bader charges (24 atoms, 384 k-points, spin-polarised): 2.8 min on 16 vCPUs (AMD EPYC)."]}}